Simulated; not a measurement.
{"formula": "FrScCr2O8", "space_group": "P-3", "property": "Bader charges", "method": {"name": "r²SCAN+U (U = 1 eV on Cr), with Bader's analysis of the density", "program": "our DFT code", "known_error": "In our tests on over 100 crystals, our DFT code's and VASP's mean charges of an element differed by 0.01 e in the median, and by about 0.3 e at most, in perchlorates, where our DFT code's match a calculation with all the electrons."}, "notes": ["Sites are numbered by element in the order of the structure's list, and are given only where an element's atoms differ by 0.05 e or more.", "A Bader charge is not an oxidation state: in a salt it's usually smaller, and in an alloy it also counts how the atoms share the space.", "Our own script averages the atoms' charges, and gives any maximum of the density on a bond between two like atoms of a non-metal or metalloid to those atoms.", "The values leave out spin–orbit coupling.", "The remaining notes are on the crystal's structure and ground state.", "Nearly all the compounds of Fr from which the hull is built are copies of like elements' compounds, so a missing competing phase is likelier than usual.", "In our tests on oxides, the gap in r²SCAN with a U missed measured ones by 0.5 eV on average, and was about as often too wide as too narrow."], "values": {"mean_charges_e": {"Fr": 0.95, "Sc": 2.19, "Cr": 2.23, "O": -0.95}, "charges_of_unlike_sites_e": {"O1": -0.82, "O2": -0.99}, "mean_basin_volumes_Å3": {"Fr": 39.3, "Sc": 8.4, "Cr": 7.3, "O": 17.9}}, "structure": {"cell": {"a": 5.562, "c": 8.338}, "sites": [["Fr", "1a", 0, 0, 0], ["Sc", "1b", 0, 0, 0.5], ["Cr", "2d", "1/3", "2/3", 0.2883], ["O", "2d", "1/3", "2/3", 0.0964], ["O", "6g", 0.1329, 0.345, 0.3512]], "relaxed_in": "r²SCAN+U (U = 1 eV on Cr)", "starting_structure": "a guess, made by putting other elements into another crystal's structure, with its cell estimated from like compounds, by learned potentials and a fit to DFT's volumes"}, "ground_state": {"method": "r²SCAN+U", "program": "our DFT code", "energy_above_hull_meV_per_atom": 0, "magnetic_order": "none"}, "notes_on_the_results": {"notes": ["The basins leave out 8% of the cell, where the density is under 0.001 electrons per bohr³."]}, "run_times": {"this_property": ["Our DFT code, r²SCAN+U single point with Bader charges (12 atoms, 192 k-points): 50 s on 4 vCPUs (Intel Xeon)."]}}